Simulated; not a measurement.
{"formula": "K6AuCl5", "space_group": "C2/m", "property": "band gap", "method": {"name": "HSE06, without phonons or spin–orbit coupling, but for the values that name the coupling", "program": "dft"}, "notes": ["The change that spin–orbit coupling makes to the gap is from HSE06 made self-consistent with it.", "Coordinates of k are in the reciprocal axes of the conventional cell."], "structure": {"cell": {"a": 7.711, "b": 13.349, "c": 7.708, "beta": 109.51}, "sites": [["K", "4i", 0.2579, 0, 0.7447], ["K", "8j", 0.2434, 0.3284, 0.7453], ["Au", "2a", 0, 0, 0], ["Cl", "2d", 0, 0.5, 0.5], ["Cl", "4g", 0, 0.3331, 0], ["Cl", "4h", 0, 0.1643, 0.5]], "relaxed_in": "r²SCAN+rVV10", "starting_structure": "a calculated one from the Alexandria database"}, "values": {"band_gap_eV": 4.78, "gap_type": "indirect, but nearly direct", "valence_top_at": "zone-boundary point k = (0, 1, 0.5)", "conduction_bottom_at": "zone-boundary point k = (0, 0, 0.5)", "least_direct_gap_eV": 4.81, "least_direct_gap_at": "zone-boundary point k = (0, 0, 0.5)", "band_gap_with_spin_orbit_eV": 4.67, "least_direct_gap_with_spin_orbit_eV": 4.69}, "ground_state": {"method": "r²SCAN+rVV10", "program": "dft", "energy_above_hull_meV_per_atom": 30, "band_gap_eV": 4.46, "band_gap_with_spin_orbit_eV": 4.3, "magnetic_order": "none"}, "notes_on_the_results": {"on_the_method": {"known_error": "In our tests on ten ionic halides to which it gave 4 to 6 eV, HSE06 was 1.1 to 2.6 eV narrower than the measured band gap."}}, "run_times": {"this_property": ["HSE06 single point with band energies, 2 runs (12 atoms): 9 s (12 k-points, bands at 3 k-points) and 11 s (20 k-points, bands at 7 k-points) on 16 vCPUs (AMD EPYC).", "HSE06+SOC single point with band energies (12 atoms, 12 k-points, bands at 3 k-points): 2.5 min on 16 vCPUs (Intel Xeon).", "Together these used 46 vCPU-minutes."]}}